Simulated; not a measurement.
{"formula": "PbPtO2", "space_group": "Imma", "property": "spin–orbit splittings at the band edges", "method": {"name": "r²SCAN with spin–orbit coupling", "program": "dft", "known_error": "In our tests on 11 semiconductors with no atom heavier than tellurium, r²SCAN's split-off energies were typically 5% under the measured ones (in Carrier and Wei, arXiv:cond-mat/0403409), while its gaps are usually too narrow, and its spin splittings have had only one test against measurement (Sakano et al., arXiv:1205.3005)."}, "notes": ["The bands, and so the gap, were made self-consistent with spin–orbit coupling, with no atom moved.", "The crystal has an inversion, which with time reversal keeps every level twofold, so no band's spins are split.", "Coordinates of k are in the reciprocal axes of the conventional cell.", "The remaining notes are on the crystal's structure and ground state.", "The ground state's two gaps alone don't show whether spin–orbit coupling has inverted the bands.", "With spin–orbit coupling a gap in r²SCAN is usually too narrow, unless the bands are inverted, so it needn't be nearer the real one than the gap without."], "caution": "Some of these results are doubtful; see the notes after them.", "values": {"r²SCAN_gap_without_the_coupling_eV": 0.39, "r²SCAN_gap_with_the_coupling_eV": 0.27, "valence_top_at": "zone-boundary point k = (0, 1, 0)", "conduction_bottom_at": "zone-boundary point k = (0, 1, 0)", "valence_spin_splitting_meV": 0, "valence_spin_splitting_coefficient_α_eV_Å": 0, "conduction_spin_splitting_meV": 0, "conduction_spin_splitting_coefficient_α_eV_Å": 0}, "structure": {"cell": {"a": 5.424, "b": 9.566, "c": 4.753}, "sites": [["Pb", "4e", 0, 0.25, 0.4733], ["Pt", "4a", 0, 0, 0], ["O", "8g", 0.25, 0.5995, 0.25]], "relaxed_in": "r²SCAN", "starting_structure": "a calculated one from the Alexandria database"}, "ground_state": {"method": "r²SCAN", "program": "dft", "energy_above_hull_meV_per_atom": 10, "magnetic_order": "none"}, "notes_on_the_results": {"notes": ["In so narrow a gap the coupling may have inverted the bands, which this calculation doesn't check.", "Without the coupling, neither edge is a threefold level that lies clear of the other bands, so no split-off energy is given.", "The remaining notes are on the crystal's structure and ground state.", "In r²SCAN, a gap as narrow as this crystal's is often half the real one, or less."]}, "run_times": {"this_property": ["r²SCAN+SOC single point with band energies (8 atoms, 128 k-points, with a search for the band edges over many further k-points): 7 s on 16 vCPUs (AMD EPYC)."]}}